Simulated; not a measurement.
{"series": "CH2C(C)NH2*, on the clean faces of conductors", "what_changes": "the face", "about": "These values are gathered from the members' own records, and the series may have further members that aren't given here. A pair of members is compared in the methods that have both. The methods disagree on it if two put it in opposite orders, each by more than any stated margin, and it's otherwise too close to tell if one is within that margin. Signs are counted likewise. A percentage is null where the mean size is within the margin. Agreement between methods doesn't show that they're right.", "quantities": [{"quantity": "the energy of 3 CH4(g) + NH3(g) → CH2C(C)NH2* + 5.5 H2(g), in eV", "methods_and_checks": ["Plane-wave PAW DFT. rev-vdW-DF2 made the structures and vibrations, from starts that learned potentials proposed, and r²SCAN+rVV10, optB88-vdW and RPBE are single points on those structures. optB88-vdW is close kin to rev-vdW-DF2, so their agreement shows little, and RPBE has no dispersion, so it binds large fragments too weakly. A star marks what is adsorbed. Each fragment is alone in its cell on a clean face, where a film that grows is crowded and rough. Energies are electronic, with no zero-point energy unless they say so. Against 9 binding energies of H, O and small molecules on Ru, Rh and Ir, derived from measurements, the mean absolute error was 0.33 eV (29% of the mean size) in rev-vdW-DF2, 0.49 (43%) in r²SCAN+rVV10, 0.33 (29%) in optB88-vdW and 0.29 (25%) in RPBE. In rev-vdW-DF2, all of them were too strong. RPBE's error is mostly that of NH₃ and two alkanes, which it binds too weakly or not at all. In rev-vdW-DF2, 7 differences between them of over 0.2 eV (0.61 on average) were 25% off, and 100% had the right sign. So rev-vdW-DF2 missed our pass mark (0.2 eV and 25%, with differences under 50% off and 85% right in sign). Trends between faces are barely tested. No measured case had a halogen, a precursor or a large ligand, or was on Mo or a compound."], "members": [{"member": "Co(0001)", "rev-vdW-DF2": 3.16, "r²SCAN+rVV10": 3.78, "optB88-vdW": 3.27, "RPBE": 4.77}, {"member": "CoSi₂(110)", "rev-vdW-DF2": 3.42, "r²SCAN+rVV10": 3.64, "optB88-vdW": 3.44, "RPBE": 5.01}, {"member": "β-Mo₂N(001)", "note": "It had the program's warning on its electronic state: density in vacuum.", "rev-vdW-DF2": 1.77, "r²SCAN+rVV10": 2.1, "optB88-vdW": 1.81, "RPBE": 3.45}], "agreement": {"margin": 0.05, "all methods but RPBE": {"on_each_member's_sign": {"agree": 3, "disagree": 0}, "on_each_pair's_order": {"agree": 2, "disagree": 1}}, "all methods": {"on_each_member's_sign": {"agree": 3, "disagree": 0}, "on_each_pair's_order": {"agree": 2, "disagree": 1}}, "r²SCAN+rVV10 against rev-vdW-DF2": {"on_each_member's_sign": {"agree": 3, "disagree": 0}, "on_each_pair's_order": {"agree": 2, "disagree": 1}, "mean_difference": 0.39, "mean_absolute_difference_as_percent_of_the_mean_size": 14.0, "mean_absolute_difference_in_changes_between_members_as_percent_of_their_mean_size": 24.2}, "optB88-vdW against rev-vdW-DF2": {"on_each_member's_sign": {"agree": 3, "disagree": 0}, "on_each_pair's_order": {"agree": 3, "disagree": 0}, "mean_difference": 0.0567, "mean_absolute_difference_as_percent_of_the_mean_size": 2.0, "mean_absolute_difference_in_changes_between_members_as_percent_of_their_mean_size": 5.5}, "RPBE against rev-vdW-DF2": {"on_each_member's_sign": {"agree": 3, "disagree": 0}, "on_each_pair's_order": {"agree": 3, "disagree": 0}, "mean_difference": 1.63, "mean_absolute_difference_as_percent_of_the_mean_size": 58.4, "mean_absolute_difference_in_changes_between_members_as_percent_of_their_mean_size": 5.5}}}]}